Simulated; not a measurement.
{"formula": "Sc5Se4", "space_group": "I4/m", "property": "relaxed structure and formation energy", "method": {"name": "r²SCAN", "program": "dft", "known_error": "On compounds other than oxides and halides in our tests, it missed measured formation enthalpies by 0.06 eV per atom and volumes by 1.6% on average. Its competing phases and elements may have used any of our builds. Put on one zero, their energies agreed within 0.13 meV per atom in nine of ten, but about one magnetic run in fifty ended in another state."}, "notes": ["A learned potential took the relaxation's first steps, and DFT finished it. No distortion of lower symmetry was looked for, except any that an order of spins or orbitals brings, so the crystal may be unstable against one.", "The hull is built from a list of measured and predicted phases of these elements, in the same method. Most of those were relaxed by a learned potential and then loosely by DFT, which in a few left the potential's cell as it was.", "In our tests the cohesive energies of 22 transition metals missed by 0.4 eV per atom on average, and a compound carries its elements' errors in proportion.", "The states at the Fermi level are averaged over about 0.1 eV.", "A label such as Sc1 counts that element's sites, in the structure's order.", "The formation energy is relative to hcp Sc (ferromagnetic in r²SCAN, unlike the real metal; the moments lower that metal by about 40 meV per Sc atom) and trigonal Se.", "Our list of phases has no other structure of this formula, so none was compared."], "caution": "Some of these results are doubtful; see the notes after them.", "structure": {"cell": {"a": 10.538, "c": 3.765}, "sites": [["Sc", "2a", 0, 0, 0], ["Sc", "8h", 0.2894, 0.3875, 0], ["Se", "8h", 0.0769, 0.2489, 0]], "relaxed_in": "r²SCAN", "before_relaxation": {"source": "a calculated one from the Alexandria database", "space_group": "I4/m", "cell": {"a": 10.581, "c": 3.758}, "sites": [["Sc", "2a", 0, 0, 0], ["Sc", "8h", 0.2894, 0.3846, 0], ["Se", "8h", 0.0744, 0.2494, 0]]}}, "values": {"formation_energy_eV_per_atom": -1.511, "energy_above_hull_meV_per_atom": 121, "cohesive_energy_eV_per_atom": 4.87, "band_gap_eV": 0.0, "states_at_fermi_level_per_eV_per_atom": 0.67, "unenhanced_sommerfeld_coefficient_mJ_per_K2_per_mol_of_atoms": 1.58, "density_g_per_cm3": 4.29, "volume_Å3_per_atom": 23.23, "magnetic_order": "antiferromagnetic", "kind_of_order_is_decided_in_this_method": false, "net_moment_μB_per_formula_unit": 0.0, "dimensions_of_bonding": 3, "is_polar": false, "nearest_neighbours_Å": {"Sc–Se": 2.67}, "neighbours": {"Sc1": "4 Se at 2.75 Å and 8 Sc at 3.14 Å", "Sc2": "5 Se (1 at 2.67, 2 at 2.76 and 2 at 2.77 Å) and 6 Sc (2 at 3.14, 2 at 3.55 and 2 at 3.56 Å)", "Se": "6 Sc at 2.67 to 2.77 Å"}, "lowest_mixture_of_other_formulas": [{"formula": "ScSe", "space_group": "P6_3/mmc", "share_of_atoms": 0.889, "formation_energy_eV_per_atom": -1.836, "structure_is_by_analogy": true}, {"formula": "Sc", "share_of_atoms": 0.111}], "energy_above_that_mixture_meV_per_atom": 121}, "notes_on_the_results": {"notes": ["Through its 4 Se, Sc1 shares edges with 8 Sc, and corners with 4 Sc (Sc–Se–Sc 140°). Through its 5 Se, Sc2 shares edges with 8 Sc, and corners with 9 Sc (Sc–Se–Sc 133 to 140°).", "The ScSe in the mixture lies 33 meV per atom below a measured form, which is in space group Fm-3m (COD 1537916).", "The magnetic order is undecided, since the lowest states are too close to rank with confidence. Only some starts reach its moments, and DFT often gives such a metal moments that the real one lacks, so this one's may not be real."]}, "run_times": {"relaxation_and_ground_state": ["The learned potential PET-MAD, first guess at the structure, which DFT may not use (9 atoms): 12 s on 4 vCPUs (AMD EPYC).", "r²SCAN single point, 11 runs: from 4 s (9 atoms, 160 k-points, light settings) to 2.0 min (9 atoms, 648 k-points, spin-polarised) on 4 vCPUs, summing to 5.8 min.", "r²SCAN single point (18 atoms, 96 k-points, spin-polarised, light settings): 4 s on one H100 GPU.", "r²SCAN single point, 2 runs (18 atoms, 80 k-points, spin-polarised, light settings): 10 to 17 s each on 16 vCPUs.", "r²SCAN relaxation (9 atoms, 180 k-points, spin-polarised, 5 steps): 11 s on 16 vCPUs (AMD EPYC).", "r²SCAN relaxation (18 atoms, 90 k-points, spin-polarised, 4 steps): 31 s on 4 vCPUs (AMD EPYC 9R45).", "r²SCAN single point with band energies (18 atoms, 324 k-points, bands at 97 k-points, spin-polarised): 63 s on 16 vCPUs (AMD EPYC).", "Together these used 53 vCPU-minutes and 4 s of an H100."]}}